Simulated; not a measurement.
{"material": "Nb₃Au on ZnTe(110)", "family": "metallic compounds on III–V and II–VI semiconductors", "design": {"semiconductor": "ZnTe", "face": "(110)", "contact": "Nb3Au"}, "name": "Nb₃Au on ZnTe(110)", "semiconductor": "ZnTe", "semiconductor_face": "(110)", "contact": "Nb3Au", "contact_structure": "relaxed from COD 1510254", "contact_space_group": "Pm-3n", "spin": "none, so any magnetic order is left out", "terminating_element": null, "segregated_element": null, "method": "Periodic cells of alternating semiconductor and contact, each with two interfaces and its own orientation of the contact, which takes the strain. The learned potential PET-MAD chose each cell's endings and arrangement. Our DFT code then relaxed all but the semiconductor's middle in r²SCAN (PAW, 480 eV). A barrier joins r²SCAN's Fermi level to the bulk's HSE06 band edges through the electrostatic potential in that middle, with spin–orbit coupling in the valence edge. It and the interface energy are means of the cell's two interfaces. The interface energy is against the bulk semiconductor and the strained contact, whose strain energy is the learned potential's, at the chemical potentials given, which are in the middle of any range that is left free, and against the pure element for any added atoms. That with no reservoir has each cell at the potentials that favour it least, of those that the two crystals allow. A relaxation has settled once its forces are under 0.12 eV/Å and the next step promises under 0.03 eV, or once they are under 0.35 eV/Å and two steps have gained under 0.03 eV.", "check_against_measurements": {"summary": "This method failed its comparison with measurements on such contacts. Against 47 published barriers of cleanly laid contacts on III–V crystals, nearly all pure metals and two on an antimony-covered face, it was 0.30 eV off (root mean square), and 0.19 eV too low on average. The difference between two contacts on one crystal was 0.22 eV off, which is worse than the 0.17 eV of predicting none, though the difference between two semiconductors under one metal did beat that. These compounds, the ordered alloys and interface energies are unchecked. So these values are this method's, and aren't known to be a real contact's.", "properties": {}}, "notes": ["with one cell, the barrier is that of the arrangement found, and another search could give a different one", "every interface is clean and at 0 K; the search lets the outer 3 to 4 Å of each crystal mix, which for a reactive metal can take up most or all of the contact, as that may be only 11 Å thick", "the search is short and can miss the lowest arrangement, and the barriers have no image lowering or band bending", "the k-mesh is shifted to leave out the zone's centre, so states at a band's very edge aren't sampled; a negative barrier means that the Fermi level lies in the band, and its size is rough", "VASP supplied the band edges' small steps from the k-mesh to the true extrema, and the spin–orbit shift", "the comparison with measurements above has no II–VI crystal; in a separate one, electron barriers on ZnS, ZnTe and CdTe were nearly 0.4 eV too low"], "caution": "Some of these results are doubtful; see the notes after them.", "electron_barrier_eV": 0.95, "hole_barrier_eV": 1.01, "hse06_band_gap_eV": 1.96, "interface_energy_J_per_m2": 0.92, "interface_energy_with_no_reservoir_J_per_m2": 1.21, "values_are": "means over the cells", "cells_without_a_result": 0, "barrier_standard_error_eV": 0.21, "barrier_standard_error_is": "from the difference between a cell's two interfaces", "chemical_potentials_against_the_elements_eV": {"Zn": -0.57, "Te": -0.57, "Nb": -0.09, "Au": -0.26}, "cells": [{"contact_face": "(110)", "contact_strains_percent": [1.5, 1.5], "area_angstrom2": 79.3, "formula": "Au16Nb41Te39Zn35", "electron_barrier_eV": 0.95, "hole_barrier_eV": 1.01, "interface_energy_J_per_m2": 0.92, "rough_electron_barriers_at_the_semiconductors_upper_and_lower_faces_from_the_field_in_its_middle_eV": [1.16, 0.73], "k_mesh": [4, 4, 1], "largest_force_eV_per_angstrom": 0.115, "relaxation_settled": true, "thickest_mixed_layer_angstrom": 0.3, "contact_atoms": 57, "contact_atoms_over_3.6_angstrom_from_the_semiconductors": 32, "structure_from_the_learned_potential": {"lattice_angstrom": [[4.324, 6.115, 0.0], [-8.647, 6.115, 0.0], [3.701, -3.112, 39.574]], "species": ["Nb", "Nb", "Nb", "Nb", "Nb", "Nb", "Nb", "Nb", "Nb", "Nb", "Nb", "Nb", "Au", "Au", "Au", "Au", "Zn", "Nb", "Te", "Te", "Te", "Te", "Te", "Te", "Zn", "Zn", "Zn", "Zn", "Te", "Zn", "Te", "Zn", "Te", "Te", "Te", "Te", "Zn", "Zn", "Zn", "Te", "Te", "Te", "Zn", "Zn", "Zn", "Te", "Te", "Te", "Zn", "Zn", "Zn", "Te", "Te", "Te", "Zn", "Zn", "Zn", "Te", "Te", "Te", "Zn", "Zn", "Zn", "Te", "Te", "Te", "Zn", "Zn", "Zn", "Zn", "Zn", "Zn", "Te", "Te", "Te", "Te", "Zn", "Zn", "Te", "Te", "Zn", "Zn", "Zn", "Te", "Te", "Te", "Te", "Te", "Te", "Zn", "Zn", "Nb", "Nb", "Nb", "Nb", "Au", "Au", "Au", "Au", "Nb", "Nb", "Nb", "Nb", "Nb", "Nb", "Nb", "Nb", "Nb", "Nb", "Nb", "Nb", "Au", "Au", "Au", "Au", "Nb", "Nb", "Nb", "Nb", "Nb", "Nb", "Nb", "Nb", "Nb", "Nb", "Nb", "Nb", "Au", "Au", "Au", "Au"], "cartesian_positions_angstrom": [[-3.216, 7.783, -15.797], [1.132, 4.663, -15.774], [0.029, 7.668, -15.762], [-4.313, 10.796, -15.745], [-3.751, 4.663, -14.83], [-5.972, 6.152, -14.815], [-1.613, 3.139, -14.683], [0.569, 1.618, -14.623], [2.233, 6.254, -14.002], [-2.154, 9.213, -13.963], [-1.148, 6.167, -13.963], [-5.498, 9.285, -13.954], [-3.839, 6.998, -13.21], [0.437, 8.508, -13.117], [0.555, 4.18, -13.057], [-3.76, 11.318, -12.964], [-5.066, 4.797, -12.413], [-2.185, 4.654, -12.076], [-6.509, 7.605, -12.021], [-1.437, 1.83, -11.927], [-1.78, 7.532, -11.488], [-4.308, 10.718, -9.917], [0.028, 4.669, -9.827], [-4.276, 4.66, -9.732], [-6.461, 9.227, -9.694], [-2.088, 3.14, -9.494], [-2.171, 9.322, -9.448], [-4.309, 12.138, -7.638], [-6.52, 7.64, -7.602], [-0.01, 6.087, -7.566], [2.176, 7.581, -7.554], [-4.343, 6.175, -7.509], [-2.152, 7.619, -7.496], [-4.324, 4.586, -5.405], [-4.324, 10.701, -5.405], [0.0, 4.586, -5.405], [-2.162, 9.172, -5.405], [-6.486, 9.172, -5.405], [-2.162, 3.057, -5.405], [-2.162, 7.643, -3.243], [-6.486, 7.643, -3.243], [-2.162, 1.529, -3.243], [-4.324, 6.115, -3.243], [-8.647, 6.115, -3.243], [0.0, 6.115, -3.243], [-4.324, 4.586, -1.081], [-4.324, 10.701, -1.081], [0.0, 4.586, -1.081], [-2.162, 9.172, -1.081], [-6.486, 9.172, -1.081], [-2.162, 3.057, -1.081], [-2.162, 7.643, 1.081], [-6.486, 7.643, 1.081], [-2.162, 1.529, 1.081], [-4.324, 6.115, 1.081], [-8.647, 6.115, 1.081], [0.0, 6.115, 1.081], [-4.324, 4.586, 3.243], [-4.324, 10.701, 3.243], [0.0, 4.586, 3.243], [-2.162, 9.172, 3.243], [-6.486, 9.172, 3.243], [-2.162, 3.057, 3.243], [-2.162, 7.643, 5.405], [-6.486, 7.643, 5.405], [-2.162, 1.529, 5.405], [-4.324, 6.115, 5.405], [-8.647, 6.115, 5.405], [0.0, 6.115, 5.405], [2.18, 3.124, 7.472], [-2.172, 3.04, 7.563], [-2.169, 9.166, 7.571], [-0.014, 4.592, 7.582], [-4.302, 10.73, 7.593], [-4.333, 4.593, 7.632], [-6.458, 7.66, 9.591], [0.082, 6.201, 9.686], [-0.065, 0.109, 9.711], [-2.165, 1.646, 9.762], [-2.165, 7.62, 9.767], [-4.304, 6.066, 9.85], [2.138, 3.508, 11.347], [-2.183, 9.28, 11.781], [-0.168, 4.598, 11.947], [-4.274, 10.844, 11.996], [-4.384, 4.602, 12.267], [-2.034, 1.432, 13.138], [-6.562, 7.689, 13.226], [-2.468, 7.642, 14.042], [-0.022, 5.986, 14.264], [2.199, 4.567, 14.454], [-8.377, 6.237, 14.657], [-0.438, 3.038, 14.683], [-3.689, 3.12, 14.701], [-4.963, 6.037, 14.743], [-2.264, 10.072, 15.665], [-2.178, 5.209, 15.731], [-6.419, 8.43, 15.854], [2.052, 6.909, 15.876], [-0.68, 7.741, 16.486], [-3.782, 7.574, 16.604], [-4.822, 10.729, 16.65], [0.454, 4.59, 16.668], [-4.388, 4.576, 17.402], [-0.037, 1.561, 17.429], [-6.559, 6.092, 17.457], [-2.206, 3.082, 17.492], [-5.951, 9.245, 18.455], [-1.635, 6.184, 18.401], [-2.779, 9.162, 18.388], [1.532, 6.095, 18.473], [-4.375, 11.516, 19.342], [-0.056, 8.436, 19.285], [-4.376, 6.877, 19.308], [-0.059, 3.807, 19.352], [-7.074, 7.64, 20.201], [-2.768, 4.59, 20.192], [-5.969, 4.636, 20.186], [-1.688, 1.562, 20.201], [-4.359, 9.194, 21.125], [-0.079, 6.13, 21.121], [-2.221, 7.664, 21.123], [2.101, 4.585, 21.144], [-8.149, 6.167, 22.052], [-3.829, 3.098, 22.07], [-4.939, 6.114, 22.094], [-0.631, 3.052, 22.091], [-6.547, 8.405, 22.934], [-2.239, 5.356, 22.949], [-2.191, 9.99, 22.928], [2.11, 6.885, 22.928]]}, "structure_relaxed_in_r2scan": {"lattice_angstrom": [[4.324, 6.115, 0.0], [-8.647, 6.115, 0.0], [3.745, -3.194, 39.669]], "species": ["Nb", "Nb", "Nb", "Nb", "Nb", "Nb", "Nb", "Nb", "Nb", "Nb", "Nb", "Nb", "Au", "Au", "Au", "Au", "Zn", "Nb", "Te", "Te", "Te", "Te", "Te", "Te", "Zn", "Zn", "Zn", "Zn", "Te", "Zn", "Te", "Zn", "Te", "Te", "Te", "Te", "Zn", "Zn", "Zn", "Te", "Te", "Te", "Zn", "Zn", "Zn", "Te", "Te", "Te", "Zn", "Zn", "Zn", "Te", "Te", "Te", "Zn", "Zn", "Zn", "Te", "Te", "Te", "Zn", "Zn", "Zn", "Te", "Te", "Te", "Zn", "Zn", "Zn", "Zn", "Zn", "Zn", "Te", "Te", "Te", "Te", "Zn", "Zn", "Te", "Te", "Zn", "Zn", "Zn", "Te", "Te", "Te", "Te", "Te", "Te", "Zn", "Zn", "Nb", "Nb", "Nb", "Nb", "Au", "Au", "Au", "Au", "Nb", "Nb", "Nb", "Nb", "Nb", "Nb", "Nb", "Nb", "Nb", "Nb", "Nb", "Nb", "Au", "Au", "Au", "Au", "Nb", "Nb", "Nb", "Nb", "Nb", "Nb", "Nb", "Nb", "Nb", "Nb", "Nb", "Nb", "Au", "Au", "Au", "Au"], "cartesian_positions_angstrom": [[-3.156, 7.691, -15.805], [1.093, 4.715, -15.81], [0.041, 7.616, -15.854], [-4.258, 10.867, -15.672], [-3.731, 4.667, -14.886], [-5.997, 6.106, -14.82], [-1.599, 3.122, -14.753], [0.538, 1.637, -14.651], [2.372, 6.178, -14.059], [-2.158, 9.238, -14.059], [-1.194, 6.164, -14.018], [-5.414, 9.308, -13.987], [-3.872, 6.967, -13.142], [0.444, 8.501, -13.181], [0.562, 4.194, -13.094], [-3.666, 11.305, -12.828], [-5.048, 4.75, -12.38], [-2.146, 4.652, -12.056], [-6.462, 7.672, -12.029], [-1.471, 1.86, -11.946], [-1.732, 7.542, -11.54], [-4.292, 10.729, -9.954], [0.025, 4.683, -9.801], [-4.29, 4.633, -9.708], [-6.472, 9.254, -9.704], [-2.092, 3.159, -9.47], [-2.184, 9.278, -9.493], [-4.302, 12.129, -7.673], [-6.519, 7.653, -7.594], [-0.019, 6.086, -7.574], [2.178, 7.575, -7.538], [-4.358, 6.171, -7.528], [-2.163, 7.62, -7.493], [-4.324, 4.586, -5.405], [-4.324, 10.701, -5.405], [0.0, 4.586, -5.405], [-2.162, 9.172, -5.405], [-6.486, 9.172, -5.405], [-2.162, 3.057, -5.405], [-2.162, 7.643, -3.243], [-6.486, 7.643, -3.243], [-2.162, 1.529, -3.243], [-4.324, 6.115, -3.243], [-8.647, 6.115, -3.243], [0.0, 6.115, -3.243], [-4.324, 4.586, -1.081], [-4.324, 10.701, -1.081], [0.0, 4.586, -1.081], [-2.162, 9.172, -1.081], [-6.486, 9.172, -1.081], [-2.162, 3.057, -1.081], [-2.162, 7.643, 1.081], [-6.486, 7.643, 1.081], [-2.162, 1.529, 1.081], [-4.324, 6.115, 1.081], [-8.647, 6.115, 1.081], [0.0, 6.115, 1.081], [-4.324, 4.586, 3.243], [-4.324, 10.701, 3.243], [0.0, 4.586, 3.243], [-2.162, 9.172, 3.243], [-6.486, 9.172, 3.243], [-2.162, 3.057, 3.243], [-2.162, 7.643, 5.405], [-6.486, 7.643, 5.405], [-2.162, 1.529, 5.405], [-4.324, 6.115, 5.405], [-8.647, 6.115, 5.405], [0.0, 6.115, 5.405], [2.165, 3.127, 7.478], [-2.182, 3.035, 7.573], [-2.169, 9.173, 7.584], [-0.025, 4.599, 7.579], [-4.311, 10.729, 7.59], [-4.33, 4.603, 7.631], [-6.461, 7.663, 9.583], [0.069, 6.196, 9.713], [-0.074, 0.116, 9.726], [-2.178, 1.641, 9.764], [-2.168, 7.649, 9.776], [-4.304, 6.081, 9.875], [2.09, 3.471, 11.386], [-2.15, 9.381, 11.752], [-0.226, 4.531, 11.887], [-4.319, 10.829, 11.987], [-4.309, 4.602, 12.22], [-2.151, 1.369, 13.143], [-6.497, 7.609, 13.236], [-2.324, 7.7, 14.109], [0.012, 5.814, 14.267], [2.27, 4.438, 14.536], [-8.376, 6.172, 14.669], [-0.428, 2.924, 14.65], [-3.744, 3.082, 14.76], [-4.902, 5.956, 14.799], [-2.264, 10.019, 15.697], [-2.138, 5.158, 15.728], [-6.443, 8.258, 15.872], [2.052, 6.906, 15.875], [-0.648, 7.643, 16.59], [-3.757, 7.562, 16.62], [-4.83, 10.744, 16.735], [0.47, 4.428, 16.711], [-4.336, 4.553, 17.407], [-0.045, 1.48, 17.51], [-6.548, 5.962, 17.582], [-2.189, 3.055, 17.569], [-5.993, 9.137, 18.466], [-1.6, 6.103, 18.459], [-2.762, 9.085, 18.454], [1.517, 6.056, 18.493], [-4.454, 11.416, 19.426], [-0.058, 8.423, 19.336], [-4.337, 6.833, 19.328], [-0.042, 3.751, 19.438], [-7.068, 7.534, 20.235], [-2.784, 4.563, 20.259], [-6.008, 4.607, 20.229], [-1.673, 1.499, 20.242], [-4.312, 9.092, 21.139], [-0.012, 6.105, 21.178], [-2.185, 7.579, 21.223], [2.092, 4.47, 21.23], [-8.115, 6.084, 22.123], [-3.749, 2.988, 22.124], [-4.814, 5.979, 22.15], [-0.637, 2.98, 22.176], [-6.48, 8.257, 22.93], [-2.134, 5.312, 23.053], [-2.14, 9.909, 22.937], [2.164, 6.753, 22.96]]}}], "notes_on_the_results": {"notes": ["in cell 1 the two interfaces together are rich in the semiconductor's anions, as the search could choose among a face's endings and add atoms; a real contact with fewer to draw on could have another barrier", "the search could add or remove atoms at the chemical potentials given, as if from a reservoir, and the interface energy includes what that gained; had the two crystals been their only source, with pure elements left over, the same cells would give 1.21 J/m², or less if those elements reacted in turn", "the calculated gap is 0.2 to 0.4 eV narrower than the measured one"]}, "run_times": ["structure search with the learned potential PET-MAD (131 atoms): 644 s on 16 vCPUs (Intel Xeon).", "r²SCAN relaxation in our DFT code (131 atoms): 534 s on 16 vCPUs (Intel Xeon).", "r²SCAN single point in our DFT code (131 atoms): 534 s on 60 vCPUs (Intel Xeon)."]}